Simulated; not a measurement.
{"formula": "ThCu4Si3", "space_group": "P4/mmm", "property": "electric field gradients and quadrupole couplings", "method": {"name": "r²SCAN", "program": "dft", "known_error": "In our tests on 74 crystals, 83 quadrupole couplings of various elements lay typically 10% from the measured ones, and within 25% four times in five, though small ones can be far off."}, "notes": ["The gradients are for atoms at rest. Vzz is the tensor's principal value of largest size. A coupling is the size of eQVzz/h, for the isotope's tabulated quadrupole moment Q (Stone, IAEA, INDC(NDS)-0833, 2021). A site's number counts its element's sites in the structure's order.", "Spin–orbit coupling is left out, which can move the gradients at and beside Th. In our tests it moved some heavy elements' by next to nothing, and Bi's in Bi₂Se₃ by over half.", "We haven't compared a gradient at Th with measurement, so the known error doesn't cover it."], "caution": "Some of these results are doubtful; see the notes after them.", "values": {"sites": {"Th": {"Vzz_1e21_V_per_m2": 6.96, "asymmetry": 0.0, "isotope": "229Th", "quadrupole_coupling_size_MHz": 523, "highest_NQR_line_MHz": 157}, "Cu": {"Vzz_1e21_V_per_m2": -1.79, "asymmetry": 0.4, "Vzz_axis": "along c (towards a neighbouring Cu)", "isotope": "63Cu", "quadrupole_coupling_size_MHz": 9.54, "highest_NQR_line_MHz": 4.89}, "Si1": {"Vzz_1e21_V_per_m2": 2.11, "asymmetry": 0.0}, "Si2": {"Vzz_1e21_V_per_m2": 1.92, "asymmetry": 0.0}}}, "structure": {"cell": {"a": 4.068, "c": 7.49}, "sites": [["Th", "1a", 0, 0, 0], ["Cu", "4i", 0, 0.5, 0.3284], ["Si", "1b", 0, 0, 0.5], ["Si", "2h", 0.5, 0.5, 0.1592]], "relaxed_in": "r²SCAN", "starting_structure": "a calculated one from the Alexandria database"}, "ground_state": {"method": "r²SCAN", "program": "dft", "energy_above_hull_meV_per_atom": 24, "magnetic_order": "none"}, "notes_on_the_results": {"notes": ["By Löwdin's projections, Cu's d orbitals hold 9.69 electrons, and dxy + dx²−y² − (dxz + dyz)/2 − dz² is +0.01, with z along the axis of Vzz. These counts move charge from anions to cations, so they compare only between sites with like neighbours, and to about 0.03 electron. A positive imbalance makes Vzz more positive, but uneven p orbitals, which aren't counted, often outweigh it.", "At Th, Si1 and Si2, a coarser mesh of k-points may change the gradient by up to a quarter, or by 0.04 × 10²¹ V/m² where it is small."]}, "run_times": {"this_property": ["r²SCAN single point with electric field gradients (8 atoms, 3,150 k-points): 8 s on 16 vCPUs (AMD EPYC).", "r²SCAN single point with electric field gradients (8 atoms, 1,452 k-points): 24 s on 4 vCPUs (Intel Xeon).", "r²SCAN single point (8 atoms, 720 k-points): 25 s on 4 vCPUs (Intel Xeon).", "Together these used 5.4 vCPU-minutes."]}}